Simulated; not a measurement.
{"formula": "CsReO4", "space_group": "I4_1/amd", "property": "elastic stiffness", "method": {"name": "r²SCAN, from the stresses under small strains with the atoms relaxed, at 0 K", "program": "dft", "known_error": "In our tests of r²SCAN on semiconductors and insulators without moments, the bulk modulus was typically 6% from the measured one (167 crystals), and the shear modulus 4%, mostly too high (57)."}, "notes": ["The values leave out spin–orbit coupling.", "The remaining notes are on the crystal's structure and ground state.", "A real form can lie above another if it is made at high pressure or temperature. DFT can also misrank two forms, as r²SCAN puts rutile above anatase, and hcp Co above bcc.", "The gap in r²SCAN is typically 20 to 30% too narrow, by our tests."], "caution": "Some of these results are doubtful; see the notes after them.", "structure": {"origin_choice": 2, "cell": {"a": 5.912, "c": 14.749}, "sites": [["Cs", "4a", 0, 0.75, 0.125], ["Re", "4b", 0, 0.25, 0.375], ["O", "16h", 0, 0.0101, 0.3079]], "relaxed_in": "r²SCAN", "starting_structure": "a calculated one from the Materials Project"}, "values": {"bulk_modulus_GPa": null, "shear_modulus_GPa": null, "young_modulus_GPa": null, "poisson_ratio": null, "elastically_stable": null, "elastic_constants_GPa": null, "density_g_per_cm3": 4.94}, "measured": ["Measured on CsReO4 (orthorhombic H0_4, Pnma): density 4.99 g/cm³."], "ground_state": {"method": "r²SCAN", "program": "dft", "energy_above_hull_meV_per_atom": 10, "magnetic_order": "none"}, "notes_on_the_results": {"notes": ["A strain of about 1% moves atoms by up to 0.75 Å, and that cell ends about 5 meV per atom below the relaxed crystal. So the crystal is unstable, or only a small barrier keeps it from a lower structure, and there are no reliable elastic constants. Atoms of the site O move furthest, one of them roughly along [20−1], under the strain ε₂ = +1%, ε₅ = −1.5% (x along a and y in the plane of a and b).", "A linear fit to the stresses all the same gives, in GPa, C₁₁ = 37.4, C₁₂ = 40.1, C₁₃ = 25.2, C₃₃ = 40.7, C₄₄ = 6.2, C₆₆ = 4.6 (atoms relaxed under strains of about 1%, x along a and y in the plane of a and b). By those the crystal would be mechanically unstable. These numbers may be far off, and don't count as results.", "That fit includes the lower structure's stress, so its numbers aren't this crystal's.", "The remaining notes are on the crystal's structure and ground state.", "The crystal lies 10 meV per atom above another structure of this formula, one from the Materials Project in space group Pnma."]}, "run_times": {"this_property": ["r²SCAN relaxation in a fixed cell for the elastic constants, 4 runs (12 atoms, 75 k-points): from 6 s (5 steps) to 19 s (10 steps) on 16 vCPUs, summing to 49 s."]}}